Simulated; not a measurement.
{"step": "chd* → cyclo[CH2CHCHCHCHCH]* + H*", "covered_by": "C6H6*, 3 in the cell, or 1.7 a nm²", "abbreviations": {"chd": "1,3-cyclohexadiene, C6H8", "C6H6": "benzene, C6H6"}, "face": "Mo(110)", "about": "Part of a network of reactions for the thermal atomic layer deposition of Mo on itself. The slab was cut from the crystal at rev-vdW-DF2's lattice (a = 3.149 Å), and is 6.7 Å thick, with its lowest 50% of atoms held. In rev-vdW-DF2's tests of this slab with Cl, CO and an adatom, a finer k-mesh than the energies' moved an energy of adsorption by up to 0.03 eV (1.5%), a wider cell (where the site was the same) by 0.02 eV (0.8%), and more held layers by 0.02 eV (0.9%), where the percentages are of those energies' mean size. ", "method": "Plane-wave PAW DFT in our DFT code. rev-vdW-DF2 made the structures and vibrations, from starts that learned potentials proposed, and r²SCAN+rVV10, optB88-vdW and RPBE are single points on those structures. optB88-vdW is close kin to rev-vdW-DF2, so their agreement shows little. RPBE has no dispersion, so it binds large fragments too weakly, to the slab and to each other. A star marks what is adsorbed. Energies are electronic, with no zero-point energy unless they say so. PET-MAD ran with D3 dispersion. The slab is Mo100, with its lowest 50 atoms held, in a cell of 1.75 nm² by 25 Å, with a dipole correction. Its k-mesh is 2×2 shifted for structures and 3×3 for energies, which are extrapolated from a Gaussian smearing of 0.2 eV. Each energy had a search for lower electronic states. rev-vdW-DF2's also tested for a magnet, and the other methods have spin only where it found one. In a bond or a structure the slab's atoms are marked (s) and the layer's (l), and z is from the slab's highest atom under the layer alone. Atoms count as bonded within 1.22 times the sum of their covalent radii plus 0.1 Å, and hollows of different stacking aren't told apart. Wavenumbers are with the slab held still, so by the reduced mass the stretch of a bond to one of its atoms is too low, by up to about half where that atom is much the lighter. The layer is held still too, so the stretch of a heavy atom's bond to one of its light atoms can be several times too low. The layer's copies are spectators, and whatever the equation names is added to them. Every structure has that same count, which stay whole on the slab but are arranged anew, and its energy is taken against the layer alone, as its own search arranged it, which needn't be the lowest way. What is added can squeeze the spectators into the rest of a small cell, which can cost more than on a wide face at this coverage. Only a metal atom that is added, bare or in a complex, may bond to spectators, and not if one of its ligands is their like. Any other bond to one counts as another species, and so as another step. Whether such a layer would form, or last at a process's temperature, isn't tested here. Each reactant and product is at its lowest found, in a cell of its own with the whole layer.", "the_layer_alone_in_rev-vdW-DF2": {"copies_by_their_bonds": {"C to 1 Mo (×3); C to 2 Mo (×2); C to 3 Mo": 3}}, "search": "The learned potential PET-MAD began 18 scans and 40 guesses with the bonds half made, tried tops in 64 further arrangements of the spectators, and refined the lowest. DFT tried 3 of its lowest paths, and a lower one may exist. Moves between sites, of the spectators too, are taken to be faster than the step.", "known_errors": ["Against 15 barriers of small molecules on Ru, Rh, Ir and NiAl, derived from measurements (three are those of functionals that match molecular beams, one of them RPBE), the mean absolute error was 0.41 eV (46% of the mean size) in rev-vdW-DF2, 0.50 (55%) in r²SCAN+rVV10, 0.35 (39%) in optB88-vdW and 0.16 (18%) in RPBE. On average rev-vdW-DF2 put the 7 from the gas 0.56 eV (77%) too low, the 5 splittings on the surface 0.29 eV (31%) too low and the 3 recombinations 0.28 eV (22%) too high. In rev-vdW-DF2, 29 differences between them of over 0.2 eV (0.87 on average) were 58% off, and 86% had the right sign. So rev-vdW-DF2 missed our pass mark (0.2 eV and 25%, with differences under 50% off and 85% right in sign). RPBE met it. Trends between faces are barely tested. No measured case had a halogen, a precursor or a large ligand, or was on Mo or a silicide.", "That check is of clean faces. Among spectators only two values were checked, water's binding among O on Ru and CO's barrier to burning among O on Rh (with 0.44 of a layer, against the measured 0.5), and the mean absolute error was 0.18 eV (20% of the mean size) in rev-vdW-DF2, 0.33 (37%) in r²SCAN+rVV10, 0.18 (21%) in optB88-vdW and 0.27 (30%) in RPBE. These are too few for a pass.", "A lower arrangement may exist. A fragment that is no step's reactant has seldom had such a start.", "Of 161 random states and tops on covered faces, a search twice as long from another seed found one lower by over 0.1 eV for 29 (18%), by 1.12 eV at most, and only a higher one for 25. It found one for 1 of the 2 that had none.", "In 14 random cases with no spin in the narrower cells, VASP's r²SCAN+rVV10 gave the saddles' heights over their two ends within 0.008 eV of this program's on average (1.0% of their mean size), and 0.04 eV at worst."], "outcome": "The top is a saddle that was converged on DFT's forces, with a negative curvature along its mode. DFT relaxations from its two sides gave the structures before and after it. Those could stop at 0.05 eV/Å, so either may be a shelf and no true minimum.", "top_above_the_reactants_eV": {"covered": {"rev-vdW-DF2": 0.23, "r²SCAN+rVV10": 0.32, "optB88-vdW": 0.19, "RPBE": 0.3, "range": "0.13 eV, 50% of their mean size (0.13 eV without RPBE)"}, "clean": {"rev-vdW-DF2": 0.24, "r²SCAN+rVV10": 0.27, "optB88-vdW": 0.27, "RPBE": 0.29}}, "top_above_the_free_molecule_eV": {"covered": {"rev-vdW-DF2": -2.26, "r²SCAN+rVV10": -2.53, "optB88-vdW": -2.12, "RPBE": -0.28, "range": "2.25 eV, 125% of their mean size (0.41 eV without RPBE)", "signs": "agree"}, "clean": {"rev-vdW-DF2": -2.43, "r²SCAN+rVV10": -2.77, "optB88-vdW": -2.18, "RPBE": -0.71}}, "rise_of_the_top_from_the_clean_face_eV": {"rev-vdW-DF2": 0.17, "r²SCAN+rVV10": 0.24, "optB88-vdW": 0.06, "RPBE": 0.44, "range": "0.38 eV, 167% of their mean size (0.18 eV without RPBE)", "signs": "agree"}, "rates": {"about": "By transition-state theory, at kT/h over the highest in free energy of the top and the two sides, with no tunnelling, diffusion or count of equivalent paths. Where two fragments meet, a constant is per site, and is to be multiplied by both coverages. The adsorbate's atoms vibrate harmonically on a rigid slab, with imaginary modes and those under 50 cm⁻¹ raised to that, which understates the entropy of what is loosely bound. They leave out the layer's own vibrations and the entropy of its arrangements. The products apart have no energy here, so no rise to them is counted.", "°C": [200, 300, 400], "forward": {"rev-vdW-DF2_zero_point_change_to_the_top_eV": -0.09, "rev-vdW-DF2_prefactor_over_the_top_at_300_°C_per_s": "6.7e+12", "log10_rate_constant_per_s": {"rev-vdW-DF2": [11.3, 11.6, 11.9], "r²SCAN+rVV10": [10.3, 10.8, 11.2], "optB88-vdW": [11.7, 12.0, 12.2], "RPBE": [10.6, 11.0, 11.3], "range": [1.4, 1.2, 1.0], "range_without_RPBE": [1.4, 1.2, 1.0]}}, "from_the_gas": {"about": "Of an ideal gas that is trapped at every collision, and then either leaves or takes this step, on 15 sites a nm². It assumes a free way to where the path begins, which may be a ready hole in the layer, so the real chance may be orders of magnitude lower.", "collisions_per_site_and_s_at_10_Pa": [9000.0, 8200.0, 7600.0], "log10_chance_per_collision_if_the_way_in_is_free": {"rev-vdW-DF2": [0.0, 0.0, 0.0], "r²SCAN+rVV10": [0.0, 0.0, 0.0], "optB88-vdW": [0.0, 0.0, 0.0], "RPBE": [-1.0, -1.6, -2.1], "range": [1.0, 1.6, 2.1], "range_without_RPBE": [0.0, 0.0, 0.0]}}}, "in_rev-vdW-DF2": {"apart": {"chd*": "C to 2 Mo (×2); C to 1 Mo; H to 1 Mo (×2); C to 3 Mo", "H*": "H to 3 Mo"}, "along_the_path": {"before": {"eV_against_the_top_on_the_structures_mesh": -0.09, "parting_C10–H12_Å": 1.2, "bonded": "C to 1 Mo (×3); C to 2 Mo (×2); H to 1 Mo"}, "top": {"eV_against_the_top_on_the_structures_mesh": 0.0, "parting_C10–H12_Å": 1.48, "bonded": "C to 1 Mo (×4); C to 2 Mo; H to 1 Mo"}, "after": {"eV_against_the_top_on_the_structures_mesh": -0.33, "parting_C10–H12_Å": 2.22, "bonded": "C to 1 Mo (×3); C to 2 Mo (×2); H to 3 Mo"}}, "at_the_top": {"bonds_to_the_slab_Å": {"C1–Mo(s)": [2.18], "C3–Mo(s)": [2.48, 2.5], "C5–Mo(s)": [2.24], "C10–Mo(s)": [2.38], "H12–Mo(s)": [1.81], "C13–Mo(s)": [2.38]}, "own_bonds_Å": {"C1–C3": 1.45, "C3–C5": 1.47, "C5–C7": 1.52, "C7–C10": 1.52, "C1–C13": 1.47, "C10–C13": 1.46}, "bader_charge_e": -1.13, "bader_charges_e": {"C1": -0.2, "C3": -0.22, "C5": -0.22, "C7": 0.06, "C10": -0.11, "C13": -0.23}, "work_function_eV": {"the_layer_alone": 3.73, "with_it": 3.56}, "wavenumbers_cm-1": "799i 113 122 170 215 243 291 410 468 498 514 554 637 684 740 787 816 856 888 899 942 985 1042 1074 1087 1106 1167 1214 1262 1306 1314 1322 1336 1416 1691 2839 2879 2888 2974 2989 3008 3051", "to_the_nearest_spectators_Å": ["H4–H(l) 2.02", "H8–H(l) 2.21", "H4–H(l) 2.26"], "structure_Å": "C1 0.00 0.00 2.13; H2 0.74 -0.57 2.70; C3 0.13 1.45 2.05; H4 1.09 1.86 2.38; C5 -1.05 2.31 2.15; H6 -0.81 3.28 2.62; C7 -2.25 1.64 2.81; H8 -3.16 2.26 2.71; H9 -2.06 1.55 3.91; C10 -2.52 0.24 2.28; H11 -3.30 -0.30 2.82; H12 -3.50 0.60 1.22; C13 -1.35 -0.58 1.98; H14 -1.42 -1.64 2.27; Mo(s) 0.37 0.06 -0.02; Mo(s) -0.64 2.55 -0.04; Mo(s) -2.40 -0.03 -0.08; H(l) 2.58 0.54 2.71; H(l) -3.96 4.31 2.59; H(l) 2.40 3.68 2.47"}}, "notes": ["Some of the clean face's values are from a cell of another width."], "doubts": ["The barrier to getting through the layer from the gas has no estimate here, and may be what limits this step."], "run_times": ["a search for a fragment's layers with the learned potential PET-MAD (172 atoms): 2,164 s on 16 vCPUs (Intel Xeon).", "anneals by molecular dynamics, and relaxations with a learned potential, and not DFT (136 atoms): 90 s on one shared H100.", "relaxations with a learned potential, and not DFT (136 atoms): 2 s on one shared H100.", "rev-vdW-DF2 relaxation of a slab in our DFT code, 4 runs (136 atoms): 226 to 452 s each on 16 vCPUs (AMD EPYC).", "rev-vdW-DF2 single point on a slab in our DFT code, with a search for lower electronic states, 3 runs (136 to 150 atoms): 68 to 576 s each on 16 vCPUs (AMD EPYC).", "a search for a fragment's poses with the learned potential PET-MAD (114 atoms): 567 s on 16 vCPUs (AMD EPYC).", "a search for a step's saddles with the learned potential PET-MAD, 2 runs (114 to 150 atoms): 811 to 1,595 s each on 16 vCPUs (Intel Xeon).", "a search for a fragment's poses among spectators with the learned potential PET-MAD (150 atoms): 535 s on 16 vCPUs (AMD EPYC).", "rev-vdW-DF2 search for a saddle and its ends in our DFT code, with the learned potential PET-MAD choosing the steps (150 atoms): 2,621 s on 16 vCPUs (Intel Xeon).", "r²SCAN+rVV10 single point on a slab in our DFT code, with a search for lower electronic states, 2 runs (136 to 150 atoms): 278 to 327 s each on 16 vCPUs (AMD EPYC).", "optB88-vdW single point on a slab in our DFT code, with a search for lower electronic states, 2 runs (136 to 150 atoms): 112 to 354 s each on 16 vCPUs (AMD EPYC, Intel Xeon).", "RPBE single point on a slab in our DFT code, with a search for lower electronic states, 2 runs (136 to 150 atoms): 104 to 113 s each on 16 vCPUs (AMD EPYC).", "rev-vdW-DF2 force constants of an adsorbate by finite differences in our DFT code, 3 runs (150 atoms): 1,085 to 1,629 s each on 16 vCPUs (AMD EPYC, Intel Xeon)."]}